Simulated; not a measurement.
{"formula": "NpP2BrO8", "space_group": "P-1", "property": "electric field gradients and quadrupole couplings", "method": {"name": "r²SCAN", "program": "dft", "known_error": "In our tests on 74 crystals, none a known magnet or with a U, 83 quadrupole couplings lay typically 10% from the measured ones, but small ones can be far off, and in four salts with nearly degenerate d orbitals Fe's Mössbauer splittings were mostly 1.6 to 3 times too large."}, "notes": ["The gradients are for atoms at rest. Vzz is the tensor's principal value of largest size. A coupling is the size of eQVzz/h, for the isotope's tabulated quadrupole moment Q (Stone, IAEA, INDC(NDS)-0833, 2021). A site's number counts its element's sites in the structure's order.", "Spin–orbit coupling is left out, which can move the gradients at and beside Np. In our tests it moved some heavy elements' by next to nothing, and Bi's in Bi₂Se₃ by over half.", "The gradients are those of the magnetic state, whose order, uneven filling of the orbitals or slight distortion can give a site a gradient or an asymmetry that the structure's symmetry forbids. Where it makes a site's atoms differ, the largest is given. An NQR line leaves out the hyperfine field of that order, which would split it.", "The remaining notes are on the crystal's structure and ground state.", "A partly filled 5f shell has several states in r²SCAN, and a calculation can end in one that is up to 0.1 eV per atom above the lowest, with another gap and another ranking of the magnetic orders. An order of the 5f electrons can distort a crystal far more here than it really does: in our tests it strained a cubic one by 3.5%.", "The ground state's moments on neptunium are the spins alone, without the orbital moments that spin–orbit coupling brings. The real moments on neptunium, and their order, may be quite different, or they may vanish.", "r²SCAN puts the filled 5f levels of neptunium too high and the empty ones too low, so the real gap may be much wider than r²SCAN's, as it was by 1.5 to 2 eV in our tests of three dioxides.", "r²SCAN can choose the wrong magnetic order, or give one to a crystal that really has none."], "caution": "Some of these results are doubtful; see the notes after them.", "values": {"sites": {"Np": {"Vzz_1e21_V_per_m2": null}, "P": {"Vzz_1e21_V_per_m2": -2.92, "asymmetry": 0.22}, "Br": {"Vzz_1e21_V_per_m2": 147, "asymmetry": 0.03, "Vzz_axis": "towards a neighbouring O", "isotope": "79Br", "quadrupole_coupling_size_MHz": 1094, "highest_NQR_line_MHz": 547}, "O1": {"Vzz_1e21_V_per_m2": 9.21, "asymmetry": 0.23, "isotope": "17O", "quadrupole_coupling_size_MHz": 5.7, "highest_NQR_line_MHz": 1.69}, "O2": {"Vzz_1e21_V_per_m2": 9.46, "asymmetry": 0.12, "isotope": "17O", "quadrupole_coupling_size_MHz": 5.85, "highest_NQR_line_MHz": 1.75}, "O3": {"Vzz_1e21_V_per_m2": 10.8, "asymmetry": 0.92, "isotope": "17O", "quadrupole_coupling_size_MHz": 6.67, "highest_NQR_line_MHz": 1.79}, "O4": {"Vzz_1e21_V_per_m2": 9.26, "asymmetry": 0.07, "isotope": "17O", "quadrupole_coupling_size_MHz": 5.73, "highest_NQR_line_MHz": 1.72}}}, "structure": {"cell": {"a": 5.457, "b": 5.48, "c": 7.652, "alpha": 82.47, "beta": 89.19, "gamma": 61.42}, "sites": [["Np", "1a", 0, 0, 0], ["P", "2i", 0.3233, 0.3988, 0.7767], ["Br", "1f", 0.5, 0, 0.5], ["O", "2i", 0.1567, 0.7041, 0.8118], ["O", "2i", 0.2144, 0.2206, 0.8914], ["O", "2i", 0.2984, 0.3904, 0.5809], ["O", "2i", 0.3658, 0.7176, 0.1587]], "relaxed_in": "r²SCAN", "starting_structure": "a calculated one from the Alexandria database"}, "ground_state": {"method": "r²SCAN", "program": "dft", "energy_above_hull_meV_per_atom": 67, "magnetic_order": "ferromagnetic", "kind_of_order_is_decided_in_this_method": false}, "notes_on_the_results": {"notes": ["In 10²¹ V/m², Vzz comes out as +20.4 (asymmetry 0.18) at Np. That isn't given as a value, since the f shell may be partly filled, and this calculation can't be relied on for which of its orbitals are filled.", "By Löwdin's projections, Br's p orbital along the axis of Vzz holds 0.76 electrons, and the two across it 1.98 each on average. These counts move charge from anions to cations, so they compare only between sites with like neighbours, and to about 0.03 electron. In our tests such counts followed large changes of a gradient, but not always those of about 10%.", "Where the asymmetry is near 1, Vzz's sign and axis say little.", "The remaining notes are on the crystal's structure and ground state.", "The crystal's relaxation began in space group C2/m with 12 atoms in the primitive cell, and didn't keep that symmetry.", "The magnetic order is undecided, since an order that lay near or below parallel spins in rougher runs has no final run on this structure."]}, "run_times": {"this_property": ["r²SCAN single point with electric field gradients (24 atoms, 120 k-points, spin-polarised): 2.9 min on 16 vCPUs (Intel Xeon).", "r²SCAN single point (24 atoms, 120 k-points, spin-polarised): 2.2 min on 16 vCPUs (AMD EPYC).", "Together these used 82 vCPU-minutes."]}}